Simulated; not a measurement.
{"material": "amorphous Si₀.₆P₀.₄O₂.₂ on GaN", "family": "amorphous insulators on GaN and silicon carbide", "design": {"channel": "GaN", "host": "Si", "guest": "P", "share": 0.4, "nitrogen": 0}, "what": "one periodic stack of amorphous Si₀.₆P₀.₄O₂.₂ and GaN(0001), with two interfaces", "formula": "Ga120H18N120O86P14Si21", "method": "Quenched from the melt with the learned potential PET-MAD, and partly relaxed in r²SCAN with the channel's inner planes held. The barriers use this stack's line-up, HSE06 edges for the channel, and dielectric-dependent PBE0 edges for the vibrating glass. The channel is two mirrored halves, whose backs are capped with hydrogen and face each other across a gap.", "check_against_measurements": {"summary": "Barriers for holes were compared with 18 photoemission values from three groups, mostly of simple oxides on GaN. A change of insulator within one group's values was 0.63 eV off, against 1.03 eV for predicting no change, but among the metal oxides alone it was hardly better than predicting no change. Barriers for electrons failed the same check (1.6 eV off, no better than no change), and oxynitrides, the interface's own dipole and the other properties are unchecked.", "properties": {"barrier for holes": {"bar": "missed, with an error in a change of 0.63 eV, where 0.5 was allowed and predicting no change gives 1.03", "least_change_taken_as_resolved": "0.65 eV"}}, "failed": {"barrier for electrons": "an error in a change of 1.63 eV, against a bar of 0.50 and 1.60 for predicting no change"}}, "known_limit": "Against 12 measured cases on GaN and SiC, ten of this method's conduction edges were within about 0.8 eV, as often high as low. MgO's was about 3 eV too low, and that of an oxide of Al and Ti 1.5 eV too high. So a change in the barrier for electrons between insulators was no better than predicting none.", "caveats": ["By our own rule, a cell is partly crystallised if its cations' strongest Bragg peak is over half a perfect crystal's. Glassy ones have 0.15 to 0.4 of it, and some lie between.", "The hybrid's gaps of these glasses can miss those of real films by about 2 eV either way. Silica's is 9.9 eV against a measured 8.9 (Afanas'ev and Stesmans, 2000), and MgO's barriers on GaN are 2.3 eV for holes and 0.1 for electrons, against a measured 1.2 and 2.8 (Supardan and colleagues, 2019)."], "against_photoemission": "This very pair wasn't compared. In the check's SiO₂ on GaN, the barrier for holes is within 0.1 eV of the median of 2 series of measurements (whose values span 1.2 eV). This design may miss by another amount.", "quench_ps": 13.8, "partly_crystallised": false, "strongest_bragg_peak_of_the_cations": 0.225, "barriers_ev": {"electrons": 4.18, "holes": 2.44}, "r2scan_gap_at_one_k_point_ev": 2.081, "largest_force_left_ev_angstrom": 0.052, "structure_from_learned_potential": {"lattice_angstrom": [[9.567, 5.524, 0.0], [-9.567, 5.524, 0.0], [0.0, 0.0, 47.334]], "sites_fractional": [["Ga", 0.0041, 0.4994, 0.5922], ["Ga", 0.1698, 0.8322, 0.5898], ["Ga", 0.0111, 1.0, 0.5907], ["Ga", 0.1704, 0.3281, 0.5913], ["Ga", 0.3329, 0.6663, 0.5931], ["Ga", 0.3389, 0.1642, 0.5954], ["Ga", 0.5045, 0.4964, 0.5936], ["Ga", 0.6705, 0.8341, 0.5878], ["Ga", 0.5022, 0.0047, 0.5966], ["Ga", 0.6702, 0.3319, 0.5905], ["Ga", 0.8374, 0.664, 0.5919], ["Ga", 0.8386, 0.1734, 0.5958], ["N", 0.17, 0.6647, 0.5772], ["N", 0.3373, 0.9992, 0.5793], ["N", 0.1759, 0.166, 0.5774], ["N", 0.339, 0.5013, 0.5811], ["N", 0.5031, 0.8357, 0.5814], ["N", 0.5012, 0.3316, 0.5787], ["N", 0.6691, 0.6669, 0.5792], ["N", 0.8395, 0.0033, 0.5815], ["N", 0.6691, 0.1636, 0.5797], ["N", 0.8392, 0.4998, 0.5781], ["N", 0.9999, 0.8294, 0.5784], ["N", 0.0058, 0.3334, 0.5792], ["Ga", 0.1665, 0.6658, 0.5371], ["Ga", 0.3348, 0.0014, 0.5384], ["Ga", 0.1694, 0.1672, 0.5373], ["Ga", 0.3343, 0.5002, 0.5386], ["Ga", 0.4986, 0.8344, 0.5383], ["Ga", 0.499, 0.3322, 0.5381], ["Ga", 0.6666, 0.6652, 0.5374], ["Ga", 0.8356, 0.0027, 0.538], ["Ga", 0.6667, 0.1657, 0.5386], ["Ga", 0.8345, 0.4998, 0.5374], ["Ga", 0.9999, 0.8325, 0.5373], ["Ga", 0.0005, 0.3335, 0.5382], ["N", 0.0, 0.5, 0.5244], ["N", 0.1667, 0.8333, 0.5244], ["N", 0.0, 0.0, 0.5244], ["N", 0.1667, 0.3333, 0.5244], ["N", 0.3333, 0.6667, 0.5244], ["N", 0.3333, 0.1667, 0.5244], ["N", 0.5, 0.5, 0.5244], ["N", 0.6667, 0.8333, 0.5244], ["N", 0.5, 0.0, 0.5244], ["N", 0.6667, 0.3333, 0.5244], ["N", 0.8333, 0.6667, 0.5244], ["N", 0.8333, 0.1667, 0.5244], ["Ga", 0.0, 0.5, 0.483], ["Ga", 0.1667, 0.8333, 0.483], ["Ga", 0.0, 0.0, 0.483], ["Ga", 0.1667, 0.3333, 0.483], ["Ga", 0.3333, 0.6667, 0.483], ["Ga", 0.3333, 0.1667, 0.483], ["Ga", 0.5, 0.5, 0.483], ["Ga", 0.6667, 0.8333, 0.483], ["Ga", 0.5, 0.0, 0.483], ["Ga", 0.6667, 0.3333, 0.483], ["Ga", 0.8333, 0.6667, 0.483], ["Ga", 0.8333, 0.1667, 0.483], ["N", 0.1667, 0.6667, 0.4695], ["N", 0.3333, 1.0, 0.4695], ["N", 0.1667, 0.1667, 0.4695], ["N", 0.3333, 0.5, 0.4695], ["N", 0.5, 0.8333, 0.4695], ["N", 0.5, 0.3333, 0.4695], ["N", 0.6667, 0.6667, 0.4695], ["N", 0.8333, 1.0, 0.4695], ["N", 0.6667, 0.1667, 0.4695], ["N", 0.8333, 0.5, 0.4695], ["N", 0.0, 0.8333, 0.4695], ["N", 1.0, 0.3333, 0.4695], ["Ga", 0.1667, 0.6667, 0.4282], ["Ga", 0.3333, 1.0, 0.4282], ["Ga", 0.1667, 0.1667, 0.4282], ["Ga", 0.3333, 0.5, 0.4282], ["Ga", 0.5, 0.8333, 0.4282], ["Ga", 0.5, 0.3333, 0.4282], ["Ga", 0.6667, 0.6667, 0.4282], ["Ga", 0.8333, 1.0, 0.4282], ["Ga", 0.6667, 0.1667, 0.4282], ["Ga", 0.8333, 0.5, 0.4282], ["Ga", 0.0, 0.8333, 0.4282], ["Ga", 1.0, 0.3333, 0.4282], ["N", 0.0, 0.5, 0.4146], ["N", 0.1667, 0.8333, 0.4146], ["N", 0.0, 0.0, 0.4146], ["N", 0.1667, 0.3333, 0.4146], ["N", 0.3333, 0.6667, 0.4146], ["N", 0.3333, 0.1667, 0.4146], ["N", 0.5, 0.5, 0.4146], ["N", 0.6667, 0.8333, 0.4146], ["N", 0.5, 0.0, 0.4146], ["N", 0.6667, 0.3333, 0.4146], ["N", 0.8333, 0.6667, 0.4146], ["N", 0.8333, 0.1667, 0.4146], ["Ga", 0.0, 0.5, 0.3733], ["Ga", 0.1667, 0.8333, 0.3733], ["Ga", 0.0, 0.0, 0.3733], ["Ga", 0.1667, 0.3333, 0.3733], ["Ga", 0.3333, 0.6667, 0.3733], ["Ga", 0.3333, 0.1667, 0.3733], ["Ga", 0.5, 0.5, 0.3733], ["Ga", 0.6667, 0.8333, 0.3733], ["Ga", 0.5, 0.0, 0.3733], ["Ga", 0.6667, 0.3333, 0.3733], ["Ga", 0.8333, 0.6667, 0.3733], ["Ga", 0.8333, 0.1667, 0.3733], ["N", 0.1667, 0.6667, 0.3598], ["N", 0.3333, 1.0, 0.3598], ["N", 0.1667, 0.1667, 0.3598], ["N", 0.3333, 0.5, 0.3598], ["N", 0.5, 0.8333, 0.3598], ["N", 0.5, 0.3333, 0.3598], ["N", 0.6667, 0.6667, 0.3598], ["N", 0.8333, 1.0, 0.3598], ["N", 0.6667, 0.1667, 0.3598], ["N", 0.8333, 0.5, 0.3598], ["N", 0.0, 0.8333, 0.3598], ["N", 1.0, 0.3333, 0.3598], ["H", 0.3333, 1.0, 0.3382], ["H", 0.1667, 0.1667, 0.3382], ["H", 0.3333, 0.5, 0.3382], ["H", 0.5, 0.8333, 0.3382], ["H", 0.6667, 0.6667, 0.3382], ["H", 0.6667, 0.1667, 0.3382], ["H", 0.8333, 0.5, 0.3382], ["H", 0.0, 0.8333, 0.3382], ["H", 1.0, 0.3333, 0.3382], ["Ga", 0.0028, 0.5043, 0.9974], ["Ga", 0.1663, 0.8306, 0.9999], ["Ga", 0.0017, 0.9992, 0.999], ["Ga", 0.1674, 0.3343, 0.0009], ["Ga", 0.3322, 0.6625, 0.0034], ["Ga", 0.3336, 0.1646, 0.0016], ["Ga", 0.4989, 0.4927, 0.0004], ["Ga", 0.6615, 0.8259, 0.0001], ["Ga", 0.4993, 0.9937, 0.999], ["Ga", 0.6664, 0.3259, 0.0007], ["Ga", 0.8287, 0.6638, 0.999], ["Ga", 0.8336, 0.1587, 0.9975], ["N", 0.1658, 0.6644, 0.0144], ["N", 0.3348, 0.9981, 0.0129], ["N", 0.1658, 0.1657, 0.0136], ["N", 0.3356, 0.4965, 0.0147], ["N", 0.5001, 0.8313, 0.0151], ["N", 0.5016, 0.3289, 0.0145], ["N", 0.6615, 0.6612, 0.0137], ["N", 0.8318, 0.9934, 0.0123], ["N", 0.6687, 0.1581, 0.0129], ["N", 0.8321, 0.4973, 0.0122], ["N", 0.9973, 0.8316, 0.0128], ["N", 0.9954, 0.3313, 0.0115], ["Ga", 0.1659, 0.6661, 0.0551], ["Ga", 0.334, 0.9993, 0.0545], ["Ga", 0.1662, 0.1664, 0.0549], ["Ga", 0.3342, 0.4995, 0.0555], ["Ga", 0.5007, 0.8338, 0.0554], ["Ga", 0.5006, 0.3332, 0.0553], ["Ga", 0.666, 0.666, 0.0547], ["Ga", 0.8331, 0.9993, 0.0541], ["Ga", 0.6671, 0.1647, 0.0543], ["Ga", 0.8336, 0.5, 0.054], ["Ga", 0.9994, 0.8332, 0.0543], ["Ga", 0.9985, 0.3333, 0.0538], ["N", 0.0, 0.5, 0.0684], ["N", 0.1667, 0.8333, 0.0684], ["N", 0.0, 0.0, 0.0684], ["N", 0.1667, 0.3333, 0.0684], ["N", 0.3333, 0.6667, 0.0684], ["N", 0.3333, 0.1667, 0.0684], ["N", 0.5, 0.5, 0.0684], ["N", 0.6667, 0.8333, 0.0684], ["N", 0.5, 0.0, 0.0684], ["N", 0.6667, 0.3333, 0.0684], ["N", 0.8333, 0.6667, 0.0684], ["N", 0.8333, 0.1667, 0.0684], ["Ga", 0.0, 0.5, 0.1097], ["Ga", 0.1667, 0.8333, 0.1097], ["Ga", 0.0, 0.0, 0.1097], ["Ga", 0.1667, 0.3333, 0.1097], ["Ga", 0.3333, 0.6667, 0.1097], ["Ga", 0.3333, 0.1667, 0.1097], ["Ga", 0.5, 0.5, 0.1097], ["Ga", 0.6667, 0.8333, 0.1097], ["Ga", 0.5, 0.0, 0.1097], ["Ga", 0.6667, 0.3333, 0.1097], ["Ga", 0.8333, 0.6667, 0.1097], ["Ga", 0.8333, 0.1667, 0.1097], ["N", 0.1667, 0.6667, 0.1233], ["N", 0.3333, 1.0, 0.1233], ["N", 0.1667, 0.1667, 0.1233], ["N", 0.3333, 0.5, 0.1233], ["N", 0.5, 0.8333, 0.1233], ["N", 0.5, 0.3333, 0.1233], ["N", 0.6667, 0.6667, 0.1233], ["N", 0.8333, 1.0, 0.1233], ["N", 0.6667, 0.1667, 0.1233], ["N", 0.8333, 0.5, 0.1233], ["N", 0.0, 0.8333, 0.1233], ["N", 1.0, 0.3333, 0.1233], ["Ga", 0.1667, 0.6667, 0.1646], ["Ga", 0.3333, 1.0, 0.1646], ["Ga", 0.1667, 0.1667, 0.1646], ["Ga", 0.3333, 0.5, 0.1646], ["Ga", 0.5, 0.8333, 0.1646], ["Ga", 0.5, 0.3333, 0.1646], ["Ga", 0.6667, 0.6667, 0.1646], ["Ga", 0.8333, 1.0, 0.1646], ["Ga", 0.6667, 0.1667, 0.1646], ["Ga", 0.8333, 0.5, 0.1646], ["Ga", 0.0, 0.8333, 0.1646], ["Ga", 1.0, 0.3333, 0.1646], ["N", 0.0, 0.5, 0.1781], ["N", 0.1667, 0.8333, 0.1781], ["N", 0.0, 0.0, 0.1781], ["N", 0.1667, 0.3333, 0.1781], ["N", 0.3333, 0.6667, 0.1781], ["N", 0.3333, 0.1667, 0.1781], ["N", 0.5, 0.5, 0.1781], ["N", 0.6667, 0.8333, 0.1781], ["N", 0.5, 0.0, 0.1781], ["N", 0.6667, 0.3333, 0.1781], ["N", 0.8333, 0.6667, 0.1781], ["N", 0.8333, 0.1667, 0.1781], ["Ga", 0.0, 0.5, 0.2195], ["Ga", 0.1667, 0.8333, 0.2195], ["Ga", 0.0, 0.0, 0.2195], ["Ga", 0.1667, 0.3333, 0.2195], ["Ga", 0.3333, 0.6667, 0.2195], ["Ga", 0.3333, 0.1667, 0.2195], ["Ga", 0.5, 0.5, 0.2195], ["Ga", 0.6667, 0.8333, 0.2195], ["Ga", 0.5, 0.0, 0.2195], ["Ga", 0.6667, 0.3333, 0.2195], ["Ga", 0.8333, 0.6667, 0.2195], ["Ga", 0.8333, 0.1667, 0.2195], ["N", 0.1667, 0.6667, 0.233], ["N", 0.3333, 1.0, 0.233], ["N", 0.1667, 0.1667, 0.233], ["N", 0.3333, 0.5, 0.233], ["N", 0.5, 0.8333, 0.233], ["N", 0.5, 0.3333, 0.233], ["N", 0.6667, 0.6667, 0.233], ["N", 0.8333, 1.0, 0.233], ["N", 0.6667, 0.1667, 0.233], ["N", 0.8333, 0.5, 0.233], ["N", 0.0, 0.8333, 0.233], ["N", 1.0, 0.3333, 0.233], ["H", 0.3333, 1.0, 0.2545], ["H", 0.1667, 0.1667, 0.2545], ["H", 0.3333, 0.5, 0.2545], ["H", 0.5, 0.8333, 0.2545], ["H", 0.6667, 0.6667, 0.2545], ["H", 0.6667, 0.1667, 0.2545], ["H", 0.8333, 0.5, 0.2545], ["H", 0.0, 0.8333, 0.2545], ["H", 1.0, 0.3333, 0.2545], ["Si", 0.8878, 0.2224, 0.6637], ["O", 0.3116, 0.3921, 0.701], ["O", 0.2377, 0.5006, 0.9117], ["O", 0.2466, 0.7943, 0.7209], ["Si", 0.3898, 0.5139, 0.724], ["O", 0.2069, 0.665, 0.7697], ["O", 0.3102, 0.3152, 0.8571], ["O", 0.021, 0.0448, 0.96], ["O", 0.6908, 0.6337, 0.9091], ["O", 0.6332, 0.2585, 0.9642], ["O", 0.4272, 0.6438, 0.7845], ["P", 0.166, 0.6767, 0.6403], ["O", 0.2659, 0.8627, 0.848], ["O", 0.57, 0.5759, 0.8585], ["Si", 0.2971, 0.666, 0.9069], ["O", 0.1733, 0.8916, 0.7998], ["P", 0.2573, 0.961, 0.8244], ["O", 0.0873, 0.018, 0.6269], ["Si", 0.4384, 0.0938, 0.6546], ["O", 0.0377, 0.5395, 0.6309], ["O", 0.505, 0.02, 0.6349], ["O", 0.4213, 0.4482, 0.8099], ["O", 0.9082, 0.2757, 0.8017], ["P", 0.4892, 0.5431, 0.7825], ["O", 0.8414, 0.4305, 0.7686], ["P", 0.657, 0.2967, 0.9325], ["O", 0.8456, 0.2362, 0.6309], ["O", 0.687, 0.3752, 0.628], ["O", 0.6203, 0.0858, 0.722], ["O", 0.4901, 0.4455, 0.9613], ["Si", 0.7006, 0.3411, 0.686], ["O", 0.6445, 0.1897, 0.7942], ["P", 0.686, 0.3538, 0.8479], ["O", 0.4568, 0.772, 0.9196], ["O", 0.6374, 0.1895, 0.847], ["Si", 0.1915, 0.6439, 0.7357], ["O", 0.7853, 0.0802, 0.6843], ["O", 0.9685, 0.9286, 0.7423], ["O", 0.1629, 0.6951, 0.6725], ["Si", 0.8851, 0.9377, 0.8826], ["O", 0.3325, 0.1808, 0.9626], ["O", 0.3002, 0.6755, 0.6315], ["O", 0.6205, 0.745, 0.6646], ["Si", 0.8733, 0.5031, 0.7376], ["O", 0.6196, 0.8116, 0.9609], ["O", 0.1696, 0.1602, 0.6723], ["Si", 0.4624, 0.4278, 0.8426], ["O", 0.9588, 0.701, 0.9231], ["O", 0.0934, 0.2139, 0.825], ["O", 0.0292, 0.0743, 0.8705], ["Si", 0.202, 0.8382, 0.6917], ["O", 0.2168, 0.058, 0.841], ["P", 0.0938, 0.14, 0.6436], ["O", 0.5458, 0.4967, 0.6319], ["O", 0.0471, 0.3104, 0.6798], ["Si", 0.05, 0.2699, 0.7977], ["O", 0.0681, 0.6044, 0.8534], ["Si", 0.2648, 0.5987, 0.7922], ["O", 0.7982, 0.7782, 0.7019], ["P", 0.6823, 0.5006, 0.6407], ["O", 0.1704, 0.4301, 0.7913], ["O", 0.6856, 0.2082, 0.9143], ["O", 0.1775, 0.2838, 0.6287], ["O", 0.7916, 0.4151, 0.8228], ["Si", 0.1935, 0.3665, 0.9315], ["O", 0.4876, 0.9428, 0.9602], ["Si", 0.932, 0.8, 0.721], ["O", 0.7831, 0.6686, 0.9625], ["O", 0.019, 0.5518, 0.9601], ["O", 0.7573, 0.4556, 0.9318], ["O", 0.8448, 0.1232, 0.9575], ["Si", 0.1626, 0.1674, 0.8492], ["O", 0.7405, 0.3997, 0.7184], ["P", 0.7127, 0.0348, 0.7132], ["O", 0.0443, 0.2277, 0.9227], ["O", 0.3762, 0.1634, 0.6329], ["O", 0.7365, 0.4287, 0.8743], ["O", 0.1545, 0.8318, 0.9622], ["O", 0.8912, 0.6586, 0.7379], ["O", 0.0288, 0.5315, 0.7283], ["O", 0.6403, 0.6068, 0.7809], ["P", 0.4836, 0.8066, 0.9519], ["O", 0.5476, 0.619, 0.7127], ["P", 0.5705, 0.0889, 0.8199], ["O", 0.1919, 0.7113, 0.9183], ["P", 0.2169, 0.698, 0.8496], ["O", 0.8808, 0.7898, 0.8734], ["O", 0.1627, 0.8039, 0.628], ["Si", 0.9792, 0.0793, 0.744], ["O", 0.8781, 0.9824, 0.9162], ["O", 0.8298, 0.0658, 0.7358], ["O", 0.1882, 0.385, 0.9642], ["O", 0.83, 0.3256, 0.6765], ["P", 0.6492, 0.7516, 0.6948], ["P", 0.944, 0.0935, 0.9402], ["O", 0.9427, 0.1009, 0.6481], ["O", 0.6322, 0.867, 0.7117], ["Si", 0.7956, 0.6186, 0.9315], ["Si", 0.7038, 0.6976, 0.8775], ["O", 0.8085, 0.6398, 0.6306], ["O", 0.0244, 0.1542, 0.7743], ["O", 0.0593, 0.8414, 0.6987], ["O", 0.3179, 0.6978, 0.8729], ["O", 0.0975, 0.1853, 0.723], ["O", 0.2808, 0.6711, 0.8226], ["O", 0.5773, 0.9617, 0.8217], ["O", 0.4089, 0.4542, 0.755], ["O", 0.5504, 0.2116, 0.6767], ["O", 0.5086, 0.2886, 0.9235], ["O", 0.3181, 0.9751, 0.676], ["Si", 0.8013, 0.3307, 0.7952], ["Si", 0.0796, 0.6966, 0.9421], ["O", 0.2955, 0.5861, 0.7269], ["O", 0.7127, 0.854, 0.8757], ["O", 0.4173, 0.0677, 0.8174], ["O", 0.3104, 0.3204, 0.9233], ["Si", 0.1542, 0.2696, 0.6941], ["P", 0.412, 0.31, 0.9443], ["O", 0.3549, 0.6783, 0.9647], ["O", 0.6963, 0.4834, 0.6726], ["O", 0.5473, 0.3451, 0.837]]}, "structure_after_r2scan": {"lattice_angstrom": [[9.567, 5.524, 0.0], [-9.567, 5.524, 0.0], [0.0, 0.0, 47.334]], "sites_fractional": [["Ga", 0.0014, 0.5003, 0.5923], ["Ga", 0.1678, 0.8332, 0.5896], ["Ga", 0.0088, 0.0008, 0.5913], ["Ga", 0.1663, 0.328, 0.5914], ["Ga", 0.3295, 0.667, 0.594], ["Ga", 0.3368, 0.1652, 0.595], ["Ga", 0.5017, 0.4973, 0.5934], ["Ga", 0.6684, 0.8348, 0.5883], ["Ga", 0.4989, 0.0054, 0.597], ["Ga", 0.668, 0.3331, 0.5907], ["Ga", 0.8351, 0.665, 0.5922], ["Ga", 0.8353, 0.1743, 0.5961], ["N", 0.168, 0.6653, 0.5773], ["N", 0.3353, 0.0001, 0.5792], ["N", 0.1736, 0.1666, 0.5777], ["N", 0.3356, 0.5016, 0.5814], ["N", 0.5002, 0.8359, 0.5818], ["N", 0.4992, 0.3327, 0.5786], ["N", 0.6672, 0.6677, 0.5791], ["N", 0.8377, 0.0043, 0.5815], ["N", 0.6662, 0.1643, 0.5799], ["N", 0.8371, 0.501, 0.5782], ["N", 0.9978, 0.8307, 0.5785], ["N", 0.0023, 0.3343, 0.5793], ["Ga", 0.1664, 0.6658, 0.5372], ["Ga", 0.3347, 0.0015, 0.5383], ["Ga", 0.1692, 0.1672, 0.5375], ["Ga", 0.3338, 0.5004, 0.5388], ["Ga", 0.4981, 0.8344, 0.5386], ["Ga", 0.4988, 0.3323, 0.538], ["Ga", 0.6665, 0.6655, 0.5375], ["Ga", 0.8353, 0.0028, 0.5383], ["Ga", 0.6662, 0.1657, 0.5387], ["Ga", 0.8343, 0.5, 0.5375], ["Ga", 0.9995, 0.8326, 0.5375], ["Ga", 1.0, 0.3337, 0.5383], ["N", 0.0, 0.5, 0.5244], ["N", 0.1667, 0.8333, 0.5244], ["N", 0.0, 0.0, 0.5244], ["N", 0.1667, 0.3333, 0.5244], ["N", 0.3333, 0.6667, 0.5244], ["N", 0.3333, 0.1667, 0.5244], ["N", 0.5, 0.5, 0.5244], ["N", 0.6667, 0.8333, 0.5244], ["N", 0.5, 0.0, 0.5244], ["N", 0.6667, 0.3333, 0.5244], ["N", 0.8333, 0.6667, 0.5244], ["N", 0.8333, 0.1667, 0.5244], ["Ga", 0.0, 0.5, 0.483], ["Ga", 0.1667, 0.8333, 0.483], ["Ga", 0.0, 0.0, 0.483], ["Ga", 0.1667, 0.3333, 0.483], ["Ga", 0.3333, 0.6667, 0.483], ["Ga", 0.3333, 0.1667, 0.483], ["Ga", 0.5, 0.5, 0.483], ["Ga", 0.6667, 0.8333, 0.483], ["Ga", 0.5, 0.0, 0.483], ["Ga", 0.6667, 0.3333, 0.483], ["Ga", 0.8333, 0.6667, 0.483], ["Ga", 0.8333, 0.1667, 0.483], ["N", 0.1667, 0.6667, 0.4695], ["N", 0.3333, 1.0, 0.4695], ["N", 0.1667, 0.1667, 0.4695], ["N", 0.3333, 0.5, 0.4695], ["N", 0.5, 0.8333, 0.4695], ["N", 0.5, 0.3333, 0.4695], ["N", 0.6667, 0.6667, 0.4695], ["N", 0.8333, 1.0, 0.4695], ["N", 0.6667, 0.1667, 0.4695], ["N", 0.8333, 0.5, 0.4695], ["N", 0.0, 0.8333, 0.4695], ["N", 1.0, 0.3333, 0.4695], ["Ga", 0.1667, 0.6667, 0.4282], ["Ga", 0.3333, 1.0, 0.4282], ["Ga", 0.1667, 0.1667, 0.4282], ["Ga", 0.3333, 0.5, 0.4282], ["Ga", 0.5, 0.8333, 0.4282], ["Ga", 0.5, 0.3333, 0.4282], ["Ga", 0.6667, 0.6667, 0.4282], ["Ga", 0.8333, 1.0, 0.4282], ["Ga", 0.6667, 0.1667, 0.4282], ["Ga", 0.8333, 0.5, 0.4282], ["Ga", 0.0, 0.8333, 0.4282], ["Ga", 1.0, 0.3333, 0.4282], ["N", 0.0, 0.5, 0.4146], ["N", 0.1667, 0.8333, 0.4146], ["N", 0.0, 0.0, 0.4146], ["N", 0.1667, 0.3333, 0.4146], ["N", 0.3333, 0.6667, 0.4146], ["N", 0.3333, 0.1667, 0.4146], ["N", 0.5, 0.5, 0.4146], ["N", 0.6667, 0.8333, 0.4146], ["N", 0.5, 0.0, 0.4146], ["N", 0.6667, 0.3333, 0.4146], ["N", 0.8333, 0.6667, 0.4146], ["N", 0.8333, 0.1667, 0.4146], ["Ga", 0.0, 0.5, 0.3733], ["Ga", 0.1667, 0.8333, 0.3733], ["Ga", 0.0, 0.0, 0.3733], ["Ga", 0.1667, 0.3333, 0.3733], ["Ga", 0.3333, 0.6667, 0.3733], ["Ga", 0.3333, 0.1667, 0.3733], ["Ga", 0.5, 0.5, 0.3733], ["Ga", 0.6667, 0.8333, 0.3733], ["Ga", 0.5, 0.0, 0.3733], ["Ga", 0.6667, 0.3333, 0.3733], ["Ga", 0.8333, 0.6667, 0.3733], ["Ga", 0.8333, 0.1667, 0.3733], ["N", 0.1667, 0.6667, 0.3598], ["N", 0.3333, 1.0, 0.3598], ["N", 0.1667, 0.1667, 0.3598], ["N", 0.3333, 0.5, 0.3598], ["N", 0.5, 0.8333, 0.3598], ["N", 0.5, 0.3333, 0.3598], ["N", 0.6667, 0.6667, 0.3598], ["N", 0.8333, 1.0, 0.3598], ["N", 0.6667, 0.1667, 0.3598], ["N", 0.8333, 0.5, 0.3598], ["N", 0.0, 0.8333, 0.3598], ["N", 1.0, 0.3333, 0.3598], ["H", 0.3333, 1.0, 0.3382], ["H", 0.1667, 0.1667, 0.3382], ["H", 0.3333, 0.5, 0.3382], ["H", 0.5, 0.8333, 0.3382], ["H", 0.6667, 0.6667, 0.3382], ["H", 0.6667, 0.1667, 0.3382], ["H", 0.8333, 0.5, 0.3382], ["H", 0.0, 0.8333, 0.3382], ["H", 1.0, 0.3333, 0.3382], ["Ga", 0.0024, 0.5078, 0.9975], ["Ga", 0.1655, 0.8336, 0.0003], ["Ga", 0.0014, 0.003, 0.9991], ["Ga", 0.1671, 0.3376, 0.001], ["Ga", 0.3322, 0.665, 0.0033], ["Ga", 0.3335, 0.1676, 0.0015], ["Ga", 0.499, 0.4955, 0.0005], ["Ga", 0.6611, 0.8285, 0.9999], ["Ga", 0.4989, 0.9965, 0.9992], ["Ga", 0.6664, 0.3295, 0.0008], ["Ga", 0.8282, 0.6667, 0.9993], ["Ga", 0.8331, 0.1624, 0.998], ["N", 0.1663, 0.6674, 0.0144], ["N", 0.3347, 0.0011, 0.013], ["N", 0.166, 0.1687, 0.0137], ["N", 0.3359, 0.4994, 0.0147], ["N", 0.5001, 0.8341, 0.0151], ["N", 0.5015, 0.3316, 0.0145], ["N", 0.661, 0.6641, 0.0139], ["N", 0.8312, 0.9961, 0.0124], ["N", 0.6679, 0.1612, 0.0128], ["N", 0.8319, 0.5001, 0.0125], ["N", 0.9966, 0.8348, 0.013], ["N", 0.9954, 0.3345, 0.0118], ["Ga", 0.1659, 0.6665, 0.0551], ["Ga", 0.334, 0.9998, 0.0545], ["Ga", 0.1663, 0.1668, 0.0549], ["Ga", 0.3343, 0.4999, 0.0554], ["Ga", 0.5007, 0.8341, 0.0554], ["Ga", 0.5005, 0.3335, 0.0552], ["Ga", 0.6657, 0.6665, 0.0548], ["Ga", 0.8329, 0.9994, 0.0541], ["Ga", 0.667, 0.1652, 0.0543], ["Ga", 0.8336, 0.5004, 0.0541], ["Ga", 0.9991, 0.8337, 0.0543], ["Ga", 0.9985, 0.3338, 0.0538], ["N", 0.0, 0.5, 0.0684], ["N", 0.1667, 0.8333, 0.0684], ["N", 0.0, 0.0, 0.0684], ["N", 0.1667, 0.3333, 0.0684], ["N", 0.3333, 0.6667, 0.0684], ["N", 0.3333, 0.1667, 0.0684], ["N", 0.5, 0.5, 0.0684], ["N", 0.6667, 0.8333, 0.0684], ["N", 0.5, 0.0, 0.0684], ["N", 0.6667, 0.3333, 0.0684], ["N", 0.8333, 0.6667, 0.0684], ["N", 0.8333, 0.1667, 0.0684], ["Ga", 0.0, 0.5, 0.1097], ["Ga", 0.1667, 0.8333, 0.1097], ["Ga", 0.0, 0.0, 0.1097], ["Ga", 0.1667, 0.3333, 0.1097], ["Ga", 0.3333, 0.6667, 0.1097], ["Ga", 0.3333, 0.1667, 0.1097], ["Ga", 0.5, 0.5, 0.1097], ["Ga", 0.6667, 0.8333, 0.1097], ["Ga", 0.5, 0.0, 0.1097], ["Ga", 0.6667, 0.3333, 0.1097], ["Ga", 0.8333, 0.6667, 0.1097], ["Ga", 0.8333, 0.1667, 0.1097], ["N", 0.1667, 0.6667, 0.1233], ["N", 0.3333, 1.0, 0.1233], ["N", 0.1667, 0.1667, 0.1233], ["N", 0.3333, 0.5, 0.1233], ["N", 0.5, 0.8333, 0.1233], ["N", 0.5, 0.3333, 0.1233], ["N", 0.6667, 0.6667, 0.1233], ["N", 0.8333, 1.0, 0.1233], ["N", 0.6667, 0.1667, 0.1233], ["N", 0.8333, 0.5, 0.1233], ["N", 0.0, 0.8333, 0.1233], ["N", 1.0, 0.3333, 0.1233], ["Ga", 0.1667, 0.6667, 0.1646], ["Ga", 0.3333, 1.0, 0.1646], ["Ga", 0.1667, 0.1667, 0.1646], ["Ga", 0.3333, 0.5, 0.1646], ["Ga", 0.5, 0.8333, 0.1646], ["Ga", 0.5, 0.3333, 0.1646], ["Ga", 0.6667, 0.6667, 0.1646], ["Ga", 0.8333, 1.0, 0.1646], ["Ga", 0.6667, 0.1667, 0.1646], ["Ga", 0.8333, 0.5, 0.1646], ["Ga", 0.0, 0.8333, 0.1646], ["Ga", 1.0, 0.3333, 0.1646], ["N", 0.0, 0.5, 0.1781], ["N", 0.1667, 0.8333, 0.1781], ["N", 0.0, 0.0, 0.1781], ["N", 0.1667, 0.3333, 0.1781], ["N", 0.3333, 0.6667, 0.1781], ["N", 0.3333, 0.1667, 0.1781], ["N", 0.5, 0.5, 0.1781], ["N", 0.6667, 0.8333, 0.1781], ["N", 0.5, 0.0, 0.1781], ["N", 0.6667, 0.3333, 0.1781], ["N", 0.8333, 0.6667, 0.1781], ["N", 0.8333, 0.1667, 0.1781], ["Ga", 0.0, 0.5, 0.2195], ["Ga", 0.1667, 0.8333, 0.2195], ["Ga", 0.0, 0.0, 0.2195], ["Ga", 0.1667, 0.3333, 0.2195], ["Ga", 0.3333, 0.6667, 0.2195], ["Ga", 0.3333, 0.1667, 0.2195], ["Ga", 0.5, 0.5, 0.2195], ["Ga", 0.6667, 0.8333, 0.2195], ["Ga", 0.5, 0.0, 0.2195], ["Ga", 0.6667, 0.3333, 0.2195], ["Ga", 0.8333, 0.6667, 0.2195], ["Ga", 0.8333, 0.1667, 0.2195], ["N", 0.1667, 0.6667, 0.233], ["N", 0.3333, 1.0, 0.233], ["N", 0.1667, 0.1667, 0.233], ["N", 0.3333, 0.5, 0.233], ["N", 0.5, 0.8333, 0.233], ["N", 0.5, 0.3333, 0.233], ["N", 0.6667, 0.6667, 0.233], ["N", 0.8333, 1.0, 0.233], ["N", 0.6667, 0.1667, 0.233], ["N", 0.8333, 0.5, 0.233], ["N", 0.0, 0.8333, 0.233], ["N", 1.0, 0.3333, 0.233], ["H", 0.3333, 1.0, 0.2545], ["H", 0.1667, 0.1667, 0.2545], ["H", 0.3333, 0.5, 0.2545], ["H", 0.5, 0.8333, 0.2545], ["H", 0.6667, 0.6667, 0.2545], ["H", 0.6667, 0.1667, 0.2545], ["H", 0.8333, 0.5, 0.2545], ["H", 0.0, 0.8333, 0.2545], ["H", 1.0, 0.3333, 0.2545], ["Si", 0.8751, 0.2202, 0.6649], ["O", 0.2937, 0.3936, 0.7042], ["O", 0.237, 0.5112, 0.9119], ["O", 0.2272, 0.8002, 0.7212], ["Si", 0.3729, 0.5222, 0.7257], ["O", 0.1801, 0.6717, 0.77], ["O", 0.3008, 0.3332, 0.8581], ["O", 0.0213, 0.0588, 0.9605], ["O", 0.6881, 0.6468, 0.9099], ["O", 0.6333, 0.2701, 0.964], ["O", 0.4031, 0.6618, 0.786], ["P", 0.1566, 0.6787, 0.6406], ["O", 0.2599, 0.8811, 0.8492], ["O", 0.5634, 0.5913, 0.8601], ["Si", 0.2939, 0.6765, 0.9068], ["O", 0.1459, 0.8979, 0.8028], ["P", 0.2409, 0.9737, 0.8257], ["O", 0.074, 0.018, 0.6282], ["Si", 0.424, 0.0939, 0.6547], ["O", 0.0289, 0.5413, 0.631], ["O", 0.4906, 0.0194, 0.6351], ["O", 0.4113, 0.474, 0.8116], ["O", 0.8912, 0.278, 0.8022], ["P", 0.4745, 0.5697, 0.7843], ["O", 0.826, 0.4334, 0.7685], ["P", 0.6546, 0.3055, 0.9321], ["O", 0.8365, 0.2307, 0.6315], ["O", 0.6776, 0.3744, 0.6281], ["O", 0.6091, 0.095, 0.7238], ["O", 0.4865, 0.4512, 0.9614], ["Si", 0.6866, 0.3395, 0.6863], ["O", 0.6278, 0.1935, 0.7938], ["P", 0.6681, 0.3606, 0.8474], ["O", 0.4547, 0.7805, 0.9194], ["O", 0.613, 0.1953, 0.8464], ["Si", 0.1721, 0.6499, 0.736], ["O", 0.7716, 0.0827, 0.6863], ["O", 0.9511, 0.9274, 0.7441], ["O", 0.1486, 0.6985, 0.6726], ["Si", 0.879, 0.9522, 0.8832], ["O", 0.3309, 0.1867, 0.9626], ["O", 0.2907, 0.6761, 0.6324], ["O", 0.6048, 0.7542, 0.6656], ["Si", 0.8561, 0.5051, 0.7374], ["O", 0.6184, 0.8175, 0.9608], ["O", 0.1647, 0.169, 0.6726], ["Si", 0.453, 0.4465, 0.8435], ["O", 0.9564, 0.7112, 0.9234], ["O", 0.0845, 0.2278, 0.8254], ["O", 0.0196, 0.0914, 0.8713], ["Si", 0.1828, 0.8414, 0.6917], ["O", 0.2095, 0.0755, 0.8429], ["P", 0.0798, 0.1399, 0.6448], ["O", 0.5408, 0.5008, 0.6318], ["O", 0.0346, 0.3128, 0.6808], ["Si", 0.0361, 0.2778, 0.798], ["O", 0.054, 0.632, 0.8592], ["Si", 0.2386, 0.6084, 0.793], ["O", 0.7798, 0.7856, 0.7032], ["P", 0.6755, 0.5014, 0.6406], ["O", 0.1518, 0.4395, 0.7915], ["O", 0.6825, 0.2153, 0.9144], ["O", 0.1543, 0.281, 0.6289], ["O", 0.7755, 0.4193, 0.8225], ["Si", 0.1918, 0.3771, 0.9318], ["O", 0.4868, 0.9488, 0.9604], ["Si", 0.9133, 0.8028, 0.7216], ["O", 0.7797, 0.6715, 0.963], ["O", 0.015, 0.5607, 0.9606], ["O", 0.7545, 0.4643, 0.9308], ["O", 0.842, 0.1329, 0.958], ["Si", 0.1539, 0.1844, 0.8501], ["O", 0.7243, 0.3987, 0.7185], ["P", 0.6976, 0.0389, 0.7151], ["O", 0.0409, 0.2399, 0.9232], ["O", 0.3643, 0.1654, 0.6329], ["O", 0.7198, 0.4309, 0.8742], ["O", 0.1508, 0.8398, 0.9628], ["O", 0.8702, 0.6588, 0.7377], ["O", 0.0114, 0.5352, 0.7278], ["O", 0.6259, 0.6438, 0.7825], ["P", 0.4826, 0.8128, 0.9518], ["O", 0.5286, 0.6243, 0.7131], ["P", 0.5482, 0.0944, 0.8194], ["O", 0.191, 0.7216, 0.9194], ["P", 0.2005, 0.7144, 0.8518], ["O", 0.8745, 0.8051, 0.8738], ["O", 0.1555, 0.806, 0.6278], ["Si", 0.9623, 0.0788, 0.7452], ["O", 0.8755, 0.9933, 0.9172], ["O", 0.8118, 0.065, 0.738], ["O", 0.1867, 0.395, 0.9646], ["O", 0.8157, 0.3248, 0.6764], ["P", 0.6309, 0.7585, 0.6959], ["P", 0.9424, 0.1052, 0.9408], ["O", 0.9293, 0.0956, 0.6514], ["O", 0.6115, 0.8715, 0.7131], ["Si", 0.7929, 0.6274, 0.9314], ["Si", 0.6981, 0.7132, 0.8787], ["O", 0.8037, 0.6395, 0.6308], ["O", 0.0149, 0.1637, 0.7744], ["O", 0.0391, 0.8432, 0.6987], ["O", 0.3086, 0.7099, 0.8729], ["O", 0.0752, 0.1755, 0.7224], ["O", 0.2435, 0.6743, 0.8235], ["O", 0.5493, 0.9645, 0.822], ["O", 0.3965, 0.4734, 0.7574], ["O", 0.5359, 0.2109, 0.6769], ["O", 0.5055, 0.296, 0.9233], ["O", 0.3003, 0.9773, 0.6758], ["Si", 0.785, 0.3335, 0.7952], ["Si", 0.0758, 0.7051, 0.9425], ["O", 0.2786, 0.5947, 0.7279], ["O", 0.7057, 0.869, 0.8773], ["O", 0.3975, 0.0781, 0.8157], ["O", 0.3058, 0.3268, 0.9237], ["Si", 0.1402, 0.2702, 0.6952], ["P", 0.4086, 0.3161, 0.9443], ["O", 0.3544, 0.6848, 0.9647], ["O", 0.6855, 0.4833, 0.6726], ["O", 0.5349, 0.362, 0.8363]]}, "definitions": "The barrier for holes is the channel's valence edge less the insulator's, and that for electrons is the insulator's conduction edge less the channel's. By our own rule, the glass's valence edge passes over one filled level for every 20 anions, which in oxides usually puts it 0.2 to 0.7 eV under the highest, and with nitrogen can put it further. Its conduction edge passes over up to as many empty levels that are spread over fewer than ten atoms.", "run_times": ["r²SCAN and HSE06 on the channel's crystal (4 atoms): 11 s on 16 vCPUs (Intel Xeon).", "melt, quench and vibrations of the glass with PET-MAD, 6 runs (112 atoms): 1,747 to 2,928 s each on 4 vCPUs (AMD EPYC).", "r²SCAN relaxation of the glass in the DFT code, 6 runs (112 atoms): 203 to 771 s each on 16 vCPUs (AMD EPYC, Intel Xeon).", "levels of the glass in the DFT code, once with HSE06 and twice with dielectric-dependent PBE0, 6 runs (112 atoms): 220 to 717 s each on 16 vCPUs (AMD EPYC, Intel Xeon).", "melt and quench of the insulator on the channel with PET-MAD, 10 runs (289 atoms): 1,293 to 3,683 s each on 16 vCPUs (AMD EPYC).", "r²SCAN relaxation of the stack in the DFT code, 10 runs (379 atoms): 334 to 2,213 s each on 16 vCPUs (AMD EPYC, Intel Xeon)."]}